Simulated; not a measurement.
{"formula": "Rb3AgMn2Cl9", "space_group": "P-3m1", "property": "relaxed structure and formation energy", "method": {"name": "r²SCAN+U+rVV10 (U = 1.7 eV on Mn)", "program": "dft", "known_error": "On oxides and halides with a U in our tests, it missed measured formation enthalpies by 0.03 eV per atom and volumes by 2% on average. Its competing phases and elements may have used any of our builds. Put on one zero, their energies agreed within 0.13 meV per atom in nine of ten, but about one magnetic run in fifty ended in another state."}, "notes": ["A learned potential took the relaxation's first steps, and DFT finished it. No distortion of lower symmetry was looked for, except any that an order of spins or orbitals brings, so the crystal may be unstable against one.", "The hull is built from a list of measured and predicted phases of these elements, in the same method. Most of those were relaxed by a learned potential and then loosely by DFT, which in a few left the potential's cell as it was.", "The energies of the metals with a U, and of O₂, F₂ and Cl₂, each have a shift that is fitted to measured formation enthalpies.", "The states at the Fermi level are averaged over about 0.1 eV.", "A label such as Rb1 counts that element's sites, in the structure's order.", "The formation energy is relative to bcc Rb, fcc Ag, Mn's fitted energy and Cl₂'s fitted energy.", "Our list of phases has no other structure of this formula, so none was compared.", "r²SCAN+U+rVV10 can choose the wrong magnetic order, or give one to a crystal that really has none."], "caution": "Some of these results are doubtful; see the notes after them.", "values": {"formation_energy_eV_per_atom": -1.723, "energy_above_hull_meV_per_atom": 2, "band_gap_eV": 0.0, "states_at_fermi_level_per_eV_per_atom": 0.13, "unenhanced_sommerfeld_coefficient_mJ_per_K2_per_mol_of_atoms": 0.32, "density_g_per_cm3": 3.46, "volume_Å3_per_atom": 25.4, "magnetic_order": "ferromagnetic", "kind_of_order_is_decided_in_this_method": true, "net_moment_μB_per_formula_unit": 9.0, "dimensions_of_bonding": 3, "is_polar": false, "nearest_neighbours_Å": {"Mn–Cl": 2.43, "Ag–Cl": 2.6, "Rb–Cl": 3.53}, "neighbours": {"Rb1": "12 Cl (6 at 3.53 and 6 at 3.55 Å) [RbCl₁₂ cuboctahedron]", "Rb2": "12 Cl (3 at 3.54, 6 at 3.55 and 3 at 3.60 Å) [RbCl₁₂ cuboctahedron]", "Ag": "6 Cl at 2.60 Å [AgCl₆ octahedron]", "Mn": "6 Cl (3 at 2.43 and 3 at 2.51 Å) [MnCl₆ octahedron]", "Cl1": "2 Mn at 2.51 Å (180° apart) and 4 Rb (2 at 3.55 and 2 at 3.60 Å)", "Cl2": "1 Mn at 2.43 Å, 1 Ag at 2.60 Å (Mn–Cl–Ag 179°) and 4 Rb (1 at 3.53, 1 at 3.54 and 2 at 3.55 Å)"}, "lowest_mixture_of_other_formulas": [{"formula": "Rb2AgMnCl6", "space_group": "Fm-3m", "share_of_atoms": 0.667, "formation_energy_eV_per_atom": -1.621, "structure_is_from": "Alexandria"}, {"formula": "RbMnCl3", "space_group": "P6_3/mmc", "share_of_atoms": 0.333, "formation_energy_eV_per_atom": -1.933, "structure_is_from": "the Materials Project"}], "energy_above_that_mixture_meV_per_atom": 2}, "structure": {"cell": {"a": 7.102, "c": 8.724}, "sites": [["Rb", "1a", 0, 0, 0], ["Rb", "2d", "1/3", "2/3", 0.339], ["Ag", "1b", 0, 0, 0.5], ["Mn", "2d", "1/3", "2/3", 0.8335], ["Cl", "3e", 0.5, 0, 0], ["Cl", "6i", 0.1709, 0.8291, 0.6746]], "relaxed_in": "r²SCAN+U+rVV10 (U = 1.7 eV on Mn)", "before_relaxation": {"source": "a calculated one from the Alexandria database", "space_group": "P-3m1", "cell": {"a": 7.19, "c": 8.871}, "sites": [["Rb", "1a", 0, 0, 0], ["Rb", "2d", "1/3", "2/3", 0.3396], ["Ag", "1b", 0, 0, 0.5], ["Mn", "2d", "1/3", "2/3", 0.8339], ["Cl", "3e", 0.5, 0, 0], ["Cl", "6i", 0.1733, 0.8267, 0.6809]]}}, "notes_on_the_results": {"notes": ["Through its 6 Cl, Ag shares corners with 6 Mn. Through its 6 Cl, Mn shares corners with 3 Ag and 3 Mn (Mn–Cl–Mn 180°). That count leaves out Rb.", "The relaxed crystal is itself among the listed phases, one from Alexandria.", "The Mn ions lie on a symmetry axis and, by a rough count from the net moment, may have their d level partly filled, and no run started from a Jahn–Teller distortion that alternates from ion to ion. So r²SCAN+U+rVV10 could have missed a gap that needs such a distortion, or an order of the orbitals or charges.", "Occupations of the d shells' natural orbitals, out of 1 for each spin, with U = 1.7 eV on Mn: Mn, majority 1.00 × 3, 0.94 × 2 and minority 0.12 × 2, 0.04 × 3.", "The electrons with a U may settle in several states, and this is the lowest that a search found in this cell.", "Its Fermi level lies about 0.5 eV below a gap of about 2.7 eV, with 1 hole between them for every 15 atoms.", "The crystal comes out as a metal with its U, which suits insulators: a U favours moments, and an order of charges or orbitals that would open a gap can be missed."]}, "run_times": {"relaxation_and_ground_state": ["The learned potential PET-OMat, first guess at the structure, which DFT may not use (15 atoms): 6 s on 4 vCPUs (AMD EPYC).", "r²SCAN+U+rVV10 single point, 4 runs (15 atoms, spin-polarised): from 7 s (18 k-points, light settings) to 10 s (36 k-points) on 4 vCPUs (AMD EPYC), summing to 32 s.", "r²SCAN+U+rVV10 single point, 15 runs (spin-polarised): from 8 s (15 atoms, 100 k-points, light settings) to 1.9 min (60 atoms, 48 k-points, light settings) on 16 vCPUs (Intel Xeon), summing to 7.1 min.", "r²SCAN+U+rVV10 search for the lowest filling of the orbitals, 2 runs (15 atoms, 9 k-points, spin-polarised, light settings): 10 to 12 s each on 4 vCPUs (AMD EPYC).", "r²SCAN+U+rVV10 relaxation, 2 runs (spin-polarised): 21 s (15 atoms, 135 k-points, 5 steps) and 70 s (30 atoms, 81 k-points, 4 steps) on 16 vCPUs (Intel Xeon).", "r²SCAN+U+rVV10 single point with band energies, 2 runs (15 atoms, 288 k-points, spin-polarised): 13 s (bands at 8 k-points) and 26 s (bands at 104 k-points) on 16 vCPUs (Intel Xeon).", "Together these used 2.5 vCPU-hours."]}}